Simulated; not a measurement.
{"title": "Infrared bands before and after a step. First ligand exchange, on Si(100)-(2×1), with one OH and one H on each dimer, and every OH on the same side of the row: HfCl₄ binds at O–H and loses Cl as HCl", "sort": "first ligand exchange", "process": "Steps of this sort occur in a precursor's half-cycle of atomic layer deposition. These molecules and this surface are one of many combinations that were calculated for comparison, and need not be a working process.", "equation": "O–H* + HfCl₄ → O–HfCl₃* + HCl", "notation": "A star marks what is bound to the surface.", "surface": "Si(100)-(2×1), with one OH and one H on each dimer, and every OH on the same side of the row", "molecules": ["HfCl₄, hafnium tetrachloride", "HCl, hydrogen chloride"], "series": [{"series": "on several surfaces: HfCl₄ binds at X–H and loses Cl as HCl", "what_changes": "the surface", "here": "Si(100)-(2×1), with one OH and one H on each dimer, and every OH on the same side of the row"}, {"series": "on Si(100)-(2×1), with one OH and one H on each dimer, and every OH on the same side of the row: MCl₄ binds at O–H and loses Cl as HCl", "what_changes": "the central atom M", "here": "Hf"}, {"series": "on Si(100)-(2×1), with one OH and one H on each dimer, and every OH on the same side of the row: HfL₄ binds at O–H and loses L as HL", "what_changes": "the ligand L", "here": "Cl"}, {"series": "on Si(100)-(2×1), with one OH and one H on each dimer, and every OH on the same side of the row: HfCl₄ loses one Cl after another, the first as it arrives from the gas", "what_changes": "the number of ligands already lost", "here": 0}], "method": {"structures": "The slab was cut from the bulk crystal, with 7 atomic layers and an H-capped back. The lowest 2 layers and their H are held. The best arrangements from annealing with the learned potential PET-MAD-S were at most 0.01 eV lower in DFT. The cell has r²SCAN+rVV10's own lattice constants. A learned potential (or in a few steps a rule) proposed the step's product, and r²SCAN+rVV10 in our DFT code relaxed it and the surface before the step. Lower forms may exist. The periodic cell is 10.87 by 10.87 Å at 90°, with about 10 Å of vacuum along z. For this record each method relaxed all but the 32 held atoms again, in that same cell, by our quasi-Newton optimiser on VASP's forces, to 0.015 eV/Å unless a doubt says otherwise.", "dft": "Plane-wave PAW DFT in VASP 6.6.1, with a cutoff of 520 eV, a 2×2 mesh of k-points shifted from Γ by 0.5 and 0.5 of a step, Gaussian smearing of 0.01 eV, a dipole correction, and no spin unless a note says so. A value is r²SCAN+rVV10's unless it names another method.", "vibrations": "Each method's force constants are from central differences of its forces, at ±0.03 Å, or ±0.015 Å for an H on C, N, O, F or another H. Only the atoms whose positions are listed move: the added and the reacting groups, some other groups whose bond to H the step stretches, shortens or turns, and some of the atoms that hold them. The others are held in place, and atoms that a translation of the slab relates share their constants.", "bands": "A band gathers nearby modes with one assignment, and gives their summed intensity and their mean wavenumber, weighted by the intensities of r²SCAN+rVV10's modes. Another method's modes, and those with every moving H replaced by D, are matched by overlap, and left out where that is poor. Modes under 300 cm⁻¹ aren't given, nor the slab's own, nor most that are dark because like groups move out of phase. A band's coupling is the kinetic energy that the held neighbours would have as free masses, as a share of its own. It's stated from 4%, where the band is less sure, and the band is left out from 8%, or from 30% for a ligand's own motion. Some that are given still lie among the slab's own phonons, and would mix with them.", "assignments": "Our code makes the assignments, by each bond's share of the potential energy and the bends' kinetic energies. Shares are rough for bends, and for bonds in a ring or a bridge, so a name with a share under half is unsure too. “On” lists a group's bonded neighbours, and a dash says nothing of a bond's order. Symmetric and antisymmetric compare a bridge's bonds to like atoms, and otherwise the like bonds of the atom that is named first. A force constant is the Cartesian one between the bond's two atoms, along the bond, and not a valence one.", "intensities": "An intensity is the usual double-harmonic one, per mole of cells, for only the named directions of the field. The normal one is from the slope of the whole cell's dipole, so it includes the slab's screening, and is that for a field in the vacuum. That slope is found from the forces in fields of ±0.1 V/Å. The in-plane one sums both directions, from PBEsol's Born charges by perturbation theory, with no dipole correction. These are rough on so few k-points, and what their sum misses zero by is taken off the slab's own heavy atoms. ", "anharmonicity": "“With anharmonicity” is an estimate for stretches of H, which takes each bond as a Morse oscillator whose exponent is from DFT's forces at ±0.06 Å, with one exponent for all of a carbon's H. It's rough for hydrogen-bonded groups."}, "known_errors": ["Against 31 measured bands of groups on semiconductors, r²SCAN+rVV10's wavenumbers (with anharmonicity for stretches of H, and otherwise harmonic) are a median 0.6% off, or 12 cm⁻¹, with 12 too high. 30 are within 6%, and the worst is 7% off. Of 23 differences of 20 cm⁻¹ or more between like bands, 23 have the right sign, and their median error is 30%. That passed our marks, which were a median of 2.5%, nine in ten within 6%, four signs in five, and differences to 50%.", "Intensities weren't checked on surfaces. In 21 measured bands of 8 small gases, r²SCAN+rVV10's are a median 18% off, and lie between 0.7 and 1.6 times the measured ones, which are themselves unsure by 10 to 20%.", "The former's intensities of over 10 km/mol changed by a median of under 1% (at most 87%).", "The former's intensities of over 10 km/mol changed by a median 3% (at most 25%).", "Wavenumbers are unscaled, and are for this one structure at rest, with its periodic images moving in phase. Overtones, Fermi resonances, line widths, temperature, other conformers and sites, and coupling to groups that are held are all left out."], "before_the_step": {"moving_atoms": "Si₄H₄O₃", "modes_given": "12 of 33", "bands": [{"assignment": "O–H stretch of OH on Si", "at": "O73 O81 O83", "modes": 3, "harmonic_per_cm": {"r²SCAN+rVV10": 3783, "rev-vdW-DF2": 3650, "PBEsol": 3675}, "with_anharmonicity_per_cm": 3594, "harmonic_with_D_per_cm": 2754, "bond_Å": {"r²SCAN+rVV10": 0.963, "rev-vdW-DF2": 0.974, "PBEsol": 0.974}, "force_constant_eV_per_Å2": 49.2}, {"assignment": "Si–H stretch of SiH on three Si", "at": "Si54", "modes": 1, "harmonic_per_cm": {"r²SCAN+rVV10": 2149, "rev-vdW-DF2": 2074, "PBEsol": 2090}, "with_anharmonicity_per_cm": 2067, "harmonic_with_D_per_cm": 1545, "bond_Å": {"r²SCAN+rVV10": 1.494, "rev-vdW-DF2": 1.507, "PBEsol": 1.507}, "force_constant_eV_per_Å2": 15.9}, {"assignment": "bend of OH on Si", "at": "O73 O81 O83", "share_percent": 70, "mixed_with": "Si–O stretch of OH on Si (17%)", "modes": 3, "harmonic_per_cm": {"r²SCAN+rVV10": 911, "rev-vdW-DF2": 892, "PBEsol": 885}, "range_per_cm": [892, 911], "harmonic_with_D_per_cm": 667}, {"assignment": "Si–O stretch of OH on Si", "at": "O73 O81 O83", "modes": 3, "harmonic_per_cm": {"r²SCAN+rVV10": 821, "rev-vdW-DF2": 788, "PBEsol": 802}, "range_per_cm": [801, 821], "harmonic_with_D_per_cm": 831, "bond_Å": {"r²SCAN+rVV10": 1.667, "rev-vdW-DF2": 1.685, "PBEsol": 1.677}, "force_constant_eV_per_Å2": 23.4}, {"assignment": "bend of SiH on three Si", "at": "Si54", "modes": 2, "harmonic_per_cm": {"r²SCAN+rVV10": 616, "rev-vdW-DF2": 588, "PBEsol": 578}, "range_per_cm": [602, 621], "harmonic_with_D_per_cm": 459, "normal_intensity_km_per_mol": {"r²SCAN+rVV10": 0.9, "rev-vdW-DF2": 0.9, "PBEsol": 0.6}}], "positions_Å": "Si49 3.21 4.93 13.69; Si54 -0.50 -2.22 13.68; Si55 -2.22 -0.51 13.69; Si56 0.50 2.21 13.69; O73 2.69 5.31 15.22; H74 3.23 5.94 15.71; H80 -0.14 -2.58 15.09; O81 -2.75 -0.13 15.22; H82 -2.21 0.50 15.71; O83 -0.03 2.59 15.22; H84 0.51 3.22 15.71"}, "after_the_step": {"moving_atoms": "HfSi₄H₃O₃Cl₃", "modes_given": "14 of 42", "bands": [{"assignment": "O–H stretch of OH on Si", "at": "O81", "modes": 1, "harmonic_per_cm": {"r²SCAN+rVV10": 3788, "rev-vdW-DF2": 3655, "PBEsol": 3688}, "with_anharmonicity_per_cm": 3598, "harmonic_with_D_per_cm": 2758, "bond_Å": {"r²SCAN+rVV10": 0.963, "rev-vdW-DF2": 0.974, "PBEsol": 0.973}, "force_constant_eV_per_Å2": 49.3}, {"assignment": "O–H stretch of OH on Hf and Si", "at": "O73", "modes": 1, "harmonic_per_cm": {"r²SCAN+rVV10": 3684, "rev-vdW-DF2": 3562, "PBEsol": 3461}, "with_anharmonicity_per_cm": 3492, "harmonic_with_D_per_cm": 2681, "bond_Å": {"r²SCAN+rVV10": 0.969, "rev-vdW-DF2": 0.98, "PBEsol": 0.986}, "force_constant_eV_per_Å2": 46.3}, {"assignment": "Si–H stretch of SiH on three Si", "at": "Si54", "modes": 1, "harmonic_per_cm": {"r²SCAN+rVV10": 2189, "rev-vdW-DF2": 2114, "PBEsol": 2112}, "with_anharmonicity_per_cm": 2111, "harmonic_with_D_per_cm": 1574, "bond_Å": {"r²SCAN+rVV10": 1.488, "rev-vdW-DF2": 1.501, "PBEsol": 1.504}, "force_constant_eV_per_Å2": 16.4}, {"assignment": "bend of OH on Hf and Si", "at": "O73", "modes": 1, "harmonic_per_cm": {"r²SCAN+rVV10": 1062, "rev-vdW-DF2": 1030, "PBEsol": 1018}, "harmonic_with_D_per_cm": 784}, {"assignment": "Si–O stretch of O on Hf and Si", "at": "O83", "share_percent": 58, "mixed_with": "Hf–O stretch of O on Hf and Si (30%)", "modes": 1, "harmonic_per_cm": {"r²SCAN+rVV10": 961, "rev-vdW-DF2": 926, "PBEsol": 932}, "harmonic_with_D_per_cm": 963, "bond_Å": {"r²SCAN+rVV10": 1.65, "rev-vdW-DF2": 1.666, "PBEsol": 1.66}, "force_constant_eV_per_Å2": 22.3}, {"assignment": "bend of OH on Si", "at": "O81", "share_percent": 52, "mixed_with": "Si–O stretch of OH on Si (30%); motion of the slab's own bonds (18%)", "modes": 1, "harmonic_per_cm": {"r²SCAN+rVV10": 888, "rev-vdW-DF2": 865, "PBEsol": 862}}, {"assignment": "Si–O stretch of OH on Si", "at": "O81", "share_percent": 67, "mixed_with": "bend of OH on Si (17%)", "modes": 1, "harmonic_per_cm": {"r²SCAN+rVV10": 804, "rev-vdW-DF2": 773, "PBEsol": 782}, "harmonic_with_D_per_cm": 824, "bond_Å": {"r²SCAN+rVV10": 1.665, "rev-vdW-DF2": 1.683, "PBEsol": 1.678}, "force_constant_eV_per_Å2": 23.6}, {"assignment": "Si–O stretch of OH on Hf and Si", "at": "O73", "modes": 1, "harmonic_per_cm": {"r²SCAN+rVV10": 720, "rev-vdW-DF2": 686, "PBEsol": 698}, "harmonic_with_D_per_cm": 709, "bond_Å": {"r²SCAN+rVV10": 1.721, "rev-vdW-DF2": 1.738, "PBEsol": 1.731}, "force_constant_eV_per_Å2": 16.2}, {"assignment": "bend of SiH on three Si", "at": "Si54", "modes": 2, "harmonic_per_cm": {"r²SCAN+rVV10": 611, "rev-vdW-DF2": 587, "PBEsol": 576}, "range_per_cm": [596, 617], "harmonic_with_D_per_cm": 456, "normal_intensity_km_per_mol": {"r²SCAN+rVV10": 0.9, "rev-vdW-DF2": 1.0, "PBEsol": 0.9}}, {"assignment": "Hf–O stretch of O on Hf and Si", "at": "O83", "share_percent": 42, "mixed_with": "motion of the slab's own bonds (31%); Si–O stretch of O on Hf and Si (17%)", "coupling_percent": 4, "modes": 1, "harmonic_per_cm": {"r²SCAN+rVV10": 480, "rev-vdW-DF2": 464, "PBEsol": 471}, "harmonic_with_D_per_cm": 480, "bond_Å": {"r²SCAN+rVV10": 1.921, "rev-vdW-DF2": 1.928, "PBEsol": 1.923}, "force_constant_eV_per_Å2": 20.9}, {"assignment": "antisymmetric Hf–Cl stretch of Cl on Hf", "at": "Cl86 Cl88 Cl89", "coupling_percent": 4, "modes": 1, "harmonic_per_cm": {"r²SCAN+rVV10": 370, "rev-vdW-DF2": 358, "PBEsol": 366}, "harmonic_with_D_per_cm": 368, "bond_Å": {"r²SCAN+rVV10": 2.341, "rev-vdW-DF2": 2.349, "PBEsol": 2.338}, "force_constant_eV_per_Å2": 13.2}, {"assignment": "Hf–Cl stretch of Cl on Hf", "at": "Cl86 Cl88 Cl89", "modes": 2, "harmonic_per_cm": {"r²SCAN+rVV10": 363, "rev-vdW-DF2": 352, "PBEsol": 357}, "range_per_cm": [353, 372], "by_field_per_cm": {"normal": 371, "in_plane": 362}, "harmonic_with_D_per_cm": 361, "bond_Å": {"r²SCAN+rVV10": 2.345, "rev-vdW-DF2": 2.353, "PBEsol": 2.345}, "force_constant_eV_per_Å2": 13.1}], "positions_Å": "Si49 3.17 4.84 13.64; Si54 -0.50 -2.21 13.69; Si55 -2.24 -0.53 13.70; Si56 0.59 2.24 13.65; O73 2.52 5.04 15.23; H74 3.18 5.35 15.87; H80 -0.12 -2.53 15.09; O81 -2.85 -0.24 15.23; H82 -2.28 0.19 15.87; O83 0.44 2.86 15.17; Hf85 0.93 3.93 16.69; Cl86 -0.08 6.04 16.74; Cl88 2.99 3.58 17.79; Cl89 -0.42 2.83 18.23"}, "difference_spectrum": {"about": "r²SCAN+rVV10's harmonic spectrum of the moving groups alone, after the step less before, for a field along the normal, with Gaussian lines 20 cm⁻¹ wide at half height. These are its largest peaks above 1130 cm⁻¹ that come from the bands given, each as the km/mol of one line of the same height. A band that only shifts makes a loss beside a gain, though one of the two can be too low or too weak to be listed. Gases aren't included. Nor are any groups that were held, whose intensities can change by as much or more, as an adsorbate screens or turns them.", "peaks": [{"per_cm": 3803, "mostly": "O–H stretch of OH on Si"}, {"per_cm": 3781, "mostly": "O–H stretch of OH on Si"}, {"per_cm": 3684, "mostly": "O–H stretch of OH on Hf and Si"}, {"per_cm": 2189, "mostly": "Si–H stretch of SiH on three Si"}, {"per_cm": 2149, "mostly": "Si–H stretch of SiH on three Si"}], "held_groups": "By PBEsol's forces in fields of ±0.1 V/Å, and with each bond as a local mode, the held bonds' stretches' summed normal intensity goes from 17 to 9 km/mol for 1 O–H and from 43 to 19 km/mol for 3 Si–H."}, "run_times": ["r²SCAN+rVV10 relaxation in VASP, after a rough warm-up in PBEsol, 2 runs (84 to 87 atoms): 251 to 1,260 s each on 32 vCPUs (AMD EPYC, Intel Xeon).", "r²SCAN+rVV10 force constants and dipole derivatives by finite differences in VASP, after a rough warm-up in PBEsol, 8 runs (84 to 87 atoms): 1,234 to 6,880 s each on 32 vCPUs (AMD EPYC, Intel Xeon).", "r²SCAN+rVV10 forces in two fields along the normal in VASP, after a rough warm-up in PBEsol, 2 runs (84 to 87 atoms): 486 to 539 s each on 32 vCPUs (AMD EPYC).", "rev-vdW-DF2 relaxation in VASP, after a rough warm-up in PBEsol, 2 runs (84 to 87 atoms): 1,365 to 2,258 s each on 16 vCPUs (AMD EPYC).", "rev-vdW-DF2 force constants and dipole derivatives by finite differences in VASP, after a rough warm-up in PBEsol, 7 runs (84 to 87 atoms): 896 to 6,577 s each on 16 vCPUs (AMD EPYC).", "rev-vdW-DF2 forces in two fields along the normal in VASP, after a rough warm-up in PBEsol, 2 runs (84 to 87 atoms): 386 to 465 s each on 16 vCPUs (AMD EPYC).", "PBEsol relaxation in VASP, after a rough warm-up in PBEsol, 2 runs (84 to 87 atoms): 267 to 808 s each on 16 vCPUs (AMD EPYC).", "PBEsol force constants and dipole derivatives by finite differences in VASP, after a rough warm-up in PBEsol, 7 runs (84 to 87 atoms): 653 to 7,409 s each on 16 vCPUs (AMD EPYC, Intel Xeon).", "PBEsol Born charges by perturbation theory in VASP, after a rough warm-up in PBEsol, 2 runs (84 to 87 atoms): 2,099 to 2,509 s each on 16 vCPUs (AMD EPYC).", "PBEsol forces in two fields along the normal in VASP, after a rough warm-up in PBEsol, 2 runs (84 to 87 atoms): 307 to 471 s each on 16 vCPUs (AMD EPYC)."]}